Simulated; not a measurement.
{"formula": "CeAgMnF6", "space_group": "P-31c", "property": "Bader charges", "method": {"name": "r²SCAN+U (U = 1 eV on Ce and 1.7 eV on Mn), with Bader's analysis of the density", "program": "our DFT code", "known_error": "In our tests on over 100 crystals, our DFT code's and VASP's mean charges of an element differed by 0.01 e in the median, and by about 0.3 e at most, in perchlorates, where our DFT code's match a calculation with all the electrons."}, "notes": ["A Bader charge is not an oxidation state: in a salt it's usually smaller, and in an alloy it also counts how the atoms share the space.", "Our own script averages the atoms' charges, and gives any maximum of the density on a bond between two like atoms of a non-metal or metalloid to those atoms.", "The remaining notes are on the crystal's structure and ground state.", "In our tests on five chlorides and bromides, the gap in r²SCAN with a U was up to 1.5 eV too narrow. We have tested no fluoride, whose gap may be several eV too narrow.", "r²SCAN+U can choose the wrong magnetic order, or give one to a crystal that really has none."], "caution": "The crystal's structure or ground state is in some doubt; see the notes after the results.", "values": {"mean_charges_e": {"Ag": 0.81, "Ce": 2.34, "Mn": 1.64, "F": -0.8}, "mean_basin_volumes_Å3": {"Ag": 21.0, "Ce": 19.1, "Mn": 10.2, "F": 15.3}}, "structure": {"cell": {"a": 6.061, "c": 8.954}, "sites": [["Ag", "2b", 0, 0, 0], ["Ce", "2c", "1/3", "2/3", 0.25], ["Mn", "2d", "2/3", "1/3", 0.25], ["F", "12i", 0.0244, 0.3713, 0.6303]], "relaxed_in": "r²SCAN+U (U = 1 eV on Ce and 1.7 eV on Mn)", "starting_structure": "a calculated one from the Alexandria database"}, "ground_state": {"method": "r²SCAN+U", "program": "our DFT code", "energy_above_hull_meV_per_atom": 151, "magnetic_order": "ferromagnetic", "kind_of_order_is_decided_in_this_method": false}, "notes_on_the_results": {"notes": ["The remaining notes are on the crystal's structure and ground state.", "The magnetic order is undecided, since the lowest states are too close to rank with confidence.", "The gap depends on the order: in r²SCAN+U and on the same k-points, another state, with opposed spins and no net moment, has a gap that is 0.13 eV wider."]}, "run_times": {"this_property": ["Our DFT code, r²SCAN+U single point with Bader charges (18 atoms, 180 k-points, spin-polarised): 27 s on 16 vCPUs (Intel Xeon)."]}}